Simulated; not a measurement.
{"formula": "YIr", "space_group": "Pnma", "property": "orbital make-up of the electronic states", "method": {"name": "r²SCAN, with Löwdin's projections of the states", "program": "our DFT code", "known_error": "In our tests on 61 crystals, our DFT code and VASP agreed within 0.05 eV on a centre and 1 point on a share nine times in ten, but another choice of orbitals often changes a share by 10 to 60% of itself, and typically moves a centre by 0.1 eV, or by 0.3 for an early metal's d and 0.7 for a metal's p."}, "notes": ["Our DFT code projects the states on free atoms' orbitals, made orthogonal by Löwdin's method, and our own script averages over energy, so counts and shares are approximate.", "A shell's centre is the mean energy of the middle 80% of its filled states, over all its element's atoms, and its marks are the means around their 10% and 90% points. Its count includes its share of the bonds, so a formally empty shell has one too.", "Energies are from the Fermi level, and states are counted down to −12 eV, or −17 for Y 4d. A shell may have gaps between its marks, so its centre is a mean and needn't be a level. Weight in a distant band can pull a mark far out, and the centre too.", "Densities of states are of both spins, and are converged to about 5%, except beside narrow peaks and in dips. Those at the Fermi level are averaged over about 0.1 eV, so beside a steep edge they take in its tail.", "The rest of the states lies in shells that aren't named, such as most elements' outer s, or in no orbital, as between the atoms. Most metals' empty p shells aren't projected on, so their neighbours' counts and shares take in part of that weight.", "The d shell of Y is wide enough to take in part of the neighbours' states, so its weight in the filled states and at the Fermi level can be too high.", "These states are calculated without spin–orbit coupling, which would split Ir 5d."], "caution": "The crystal's structure or ground state is in some doubt; see the notes after the results.", "values": {"filled_shells": {"Y 4d": {"electrons_per_atom": 1.9, "centre_eV": -2.22, "lower_mark_eV": -4.3, "upper_mark_eV": -0.5}, "Ir 5d": {"electrons_per_atom": 8.1, "centre_eV": -2.4, "lower_mark_eV": -4.0, "upper_mark_eV": -0.6}}, "states_at_the_fermi_level_per_eV_per_atom": 0.24, "mean_states_per_eV_per_atom_in_ranges_from_the_fermi_level": {"−1.5 to 0 eV": 1.32, "−0.3 to 0 eV": 0.44, "0 to 0.3 eV": 0.35, "0 to 1.5 eV": 0.6}, "shares_at_the_fermi_level_percent": {"Ir 5d": 54, "Y 4d": 25, "the rest": 20}, "states_at_the_fermi_level_per_eV_per_atom_of_its_element": {"Y 4d": 0.12, "Ir 5d": 0.26}}, "structure": {"cell": {"a": 7.492, "b": 4.164, "c": 5.605}, "sites": [["Y", "4c", 0.1762, 0.25, 0.114], ["Ir", "4c", 0.0361, 0.25, 0.6272]], "relaxed_in": "r²SCAN", "starting_structure": "a calculated one from the Alexandria database"}, "ground_state": {"method": "r²SCAN", "program": "our DFT code", "energy_above_hull_meV_per_atom": 74, "magnetic_order": "none"}, "notes_on_the_results": {"notes": ["Within 1.5 eV of the Fermi level the density of states, per eV and atom and averaged over about 0.1 eV, is highest (1.94) at −0.80 eV. It stays above half of that from −1.53 to −0.28 eV, which reaches beyond those 1.5 eV. Within 1.5 eV of the Fermi level it is lowest (0.24) at +0.05 eV.", "The remaining notes are on the crystal's structure and ground state.", "Another structure of this formula, a measured one (COD 1523282) in space group Pm-3m, lies 74 meV per atom below the crystal."]}, "run_times": {"this_property": ["Our DFT code, r²SCAN single point with density of states (8 atoms, 315 k-points, 1,728-point k-mesh for the density of states): 18 s on 16 vCPUs (Intel Xeon)."]}}